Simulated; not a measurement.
{"formula": "Ca2BN2Br", "space_group": "R-3m", "property": "band gap", "method": {"name": "HSE06, without phonons or spin–orbit coupling, but for the values that name the coupling", "program": "dft"}, "notes": ["Coordinates of k are in the reciprocal axes of the conventional cell."], "values": {"band_gap_eV": 4.17, "gap_type": "indirect", "valence_top_at": "zone-boundary point k = (0.5, 0, 0.5)", "conduction_bottom_at": "Γ", "least_direct_gap_eV": 4.5, "least_direct_gap_at": "Γ", "band_gap_with_spin_orbit_eV": 4.17}, "structure": {"cell": {"a": 3.858, "c": 25.866}, "sites": [["Ca", "6c", 0, 0, 0.2512], ["B", "3a", 0, 0, 0], ["N", "6c", 0, 0, 0.0518], ["Br", "3b", 0, 0, 0.5]], "relaxed_in": "r²SCAN", "starting_structure": "a calculated one, made by putting other elements into a structure from the Materials Project or the Crystallography Open Database and relaxing it with the learned potential PET-OMat"}, "ground_state": {"method": "r²SCAN", "program": "dft", "energy_above_hull_meV_per_atom": 0, "band_gap_eV": 3.47, "magnetic_order": "none"}, "notes_on_the_results": {"notes": ["Spin–orbit coupling doesn't change the gap in r²SCAN on this structure, and so is taken not to change HSE06's."], "on_the_method": {"known_error": "In our tests on ten ionic halides to which it gave 4 to 6 eV, HSE06 was 1.1 to 2.6 eV narrower than the measured band gap."}}, "run_times": {"this_property": ["HSE06 single point with band energies (6 atoms, 50 k-points, bands at 2 k-points): 7 s on 16 vCPUs (AMD EPYC).", "r²SCAN+SOC single point with band energies (6 atoms, 100 k-points, with a search for the band edges over many further k-points): 4 s on 16 vCPUs (AMD EPYC).", "Together these used 2.9 vCPU-minutes.", "Of these, the runs added for a study of the band edges with spin–orbit coupling (methods run: r²SCAN+SOC) used 64 vCPU-seconds.", "A calculation may also rest on runs that weren't added for it."]}}